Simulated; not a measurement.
{"formula": "CsCaP3O9", "space_group": "Pnma", "property": "refractive index and optical absorption", "method": {"name": "r²SCAN by independent particles, moved to HSE06's gap, without excitons, local fields, phonons or spin–orbit coupling", "program": "dft", "known_error": "In our tests on 54 crystals with direct gaps over 1.2 eV, it missed the refractive index measured below the gap by 3% on average, while Abbe numbers were about a quarter too high, and absorption near the edge was often only half the measured."}, "notes": ["The onsets share the error of HSE06's gap. In our tests on 19 crystals other than halides to which it gave over 6 eV, HSE06 missed the measured gap, mostly an edge of absorption, by 0.65 eV on average, and was usually too narrow.", "The remaining notes are on the crystal's structure and ground state.", "The gap in r²SCAN is typically 20 to 30% too narrow, by our tests."], "values": {"refractive_index_at_long_wavelengths": 1.52, "electronic_permittivity": 2.3, "refractive_index_at_589_nm": 1.53, "refractive_index_at_589_nm_by_polarisation": {"along a": 1.54, "along b": 1.52, "along c": 1.53}, "birefringence_at_long_wavelengths": 0.021, "birefringence_at_589_nm": 0.022, "abbe_number": 78, "onset_of_direct_absorption_at_1_per_μm_eV": 8.14, "onset_above_band_gap_eV": 0.99, "onset_of_direct_absorption_at_10_per_μm_eV": 9.15, "direct_absorption_at_589_nm_per_μm": 0, "efficiency_of_an_ideal_solar_cell_0.5_μm_thick_by_direct_absorption_percent": 0.0}, "structure": {"cell": {"a": 9.978, "b": 7.581, "c": 12.726}, "sites": [["Cs", "4c", 0.1075, 0.25, 0.0861], ["Ca", "4c", 0.4874, 0.25, 0.7231], ["P", "4c", 0.2133, 0.25, 0.5423], ["P", "8d", 0.2498, 0.0526, 0.3517], ["O", "4c", 0.1122, 0.25, 0.6267], ["O", "4c", 0.2886, 0.25, 0.3146], ["O", "4c", 0.3593, 0.25, 0.5675], ["O", "8d", 0.1218, 0.0443, 0.8659], ["O", "8d", 0.1463, 0.5184, 0.2795], ["O", "8d", 0.1817, 0.0861, 0.4646]], "relaxed_in": "r²SCAN", "starting_structure": "a measured one from the Crystallography Open Database"}, "ground_state": {"method": "r²SCAN", "program": "dft", "energy_above_hull_meV_per_atom": 0, "magnetic_order": "none"}, "notes_on_the_results": {"notes": ["Every transition is moved up by 1.05 eV, which makes the least direct gap 7.27 eV, as in HSE06. The band gap in HSE06 is 7.15 eV, and without phonons nothing is absorbed between the two.", "The transition across r²SCAN's least direct gap, at Γ, is weak: its Kane energy 2|p|²/m is 0.11 eV, as a mean over polarisations (0.23 along a, 0.10 along b and 0.00 along c). That is summed over the 6 transitions within about 0.03 eV of the lowest. The first transition at that point whose mean Kane energy is 1 eV or more lies 1.03 eV higher.", "Direct absorption that is under 1 per μm, but can still matter in a thick piece, begins at the least direct gap of 7.27 eV.", "Some polarisation reaches 1 per μm at 7.62 eV, and at 8.31 eV all of them do, a spread of 0.69 eV. By axis, it is first reached at 7.62 eV along a, 8.17 eV along b and 8.31 eV along c.", "Up to 14 eV, the mean ε₂, smoothed by 0.1 eV, has a peak of 2.7 at 11.1 eV."]}, "run_times": {"this_property": ["HSE06 single point with band energies (56 atoms, 8 k-points, bands at 5 k-points): 35 s on 32 vCPUs (AMD EPYC).", "r²SCAN single point with independent-particle optics (56 atoms, 24 k-points, 402 bands, k·p interpolation between the k-points): 75 s on 16 vCPUs (AMD EPYC).", "r²SCAN single point with independent-particle optics (56 atoms, 24 k-points, 1 k-point for the optics, 147 empty bands): 47 s on 16 vCPUs (AMD EPYC).", "Together these used 51 vCPU-minutes."]}}